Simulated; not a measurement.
{"formula": "CsSrVS4", "space_group": "P2_1/m", "property": "Bader charges", "method": {"name": "r²SCAN+rVV10, with Bader's analysis of the density", "program": "our DFT code", "known_error": "In our tests on over 100 crystals, our DFT code's and VASP's mean charges of an element differed by 0.01 e in the median, and by about 0.3 e at most, in perchlorates, where our DFT code's match a calculation with all the electrons."}, "notes": ["A Bader charge is not an oxidation state: in a salt it's usually smaller, and in an alloy it also counts how the atoms share the space.", "Our own script averages the atoms' charges, and gives any maximum of the density on a bond between two like atoms of a non-metal or metalloid to those atoms.", "The remaining notes are on the crystal's structure and ground state.", "The gap in r²SCAN+rVV10 is typically 20 to 30% too narrow, by our tests."], "structure": {"cell": {"a": 6.498, "b": 6.782, "c": 9.597, "beta": 109.87}, "sites": [["Cs", "2e", 0.1899, 0.25, 0.4213], ["Sr", "2e", 0.2764, 0.25, 0.966], ["V", "2e", 0.6842, 0.25, 0.8131], ["S", "2e", 0.8694, 0.25, 0.0455], ["S", "2e", 0.8922, 0.25, 0.6823], ["S", "4f", 0.5273, 0.4981, 0.2336]], "relaxed_in": "r²SCAN+rVV10", "starting_structure": "a calculated one from the Alexandria database"}, "values": {"mean_charges_e": {"Cs": 0.84, "Sr": 1.56, "V": 1.6, "S": -1.0}, "mean_basin_volumes_Å3": {"Cs": 37.9, "Sr": 18.9, "V": 9.4, "S": 33.2}}, "ground_state": {"method": "r²SCAN+rVV10", "program": "our DFT code", "energy_above_hull_meV_per_atom": 0, "magnetic_order": "none"}, "run_times": {"this_property": ["Our DFT code, r²SCAN+rVV10 single point with Bader charges (14 atoms, 96 k-points): 10 s on 16 vCPUs (AMD EPYC)."]}}